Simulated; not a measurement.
{"formula": "CsCuZrSe3", "space_group": "Cmcm", "property": "electronic permittivity and Born charges", "method": {"name": "HSE06 perturbation theory, with the ions held, on the structure from r²SCAN+rVV10", "program": "dft", "known_error": "In our tests of HSE06 on 19 crystals without moments, the electronic permittivity was typically 2% from the measured one, and at worst 35% too low."}, "notes": ["The structure's stability wasn't tested in HSE06.", "The remaining notes are on the crystal's structure and ground state.", "r²SCAN+rVV10 puts Cu's and Ag's filled d levels too high, so such a compound's gap is typically 0.6 to 1.1 eV too narrow, and can close."], "caution": "Some of these results are doubtful; see the notes after them.", "structure": {"cell": {"a": 3.902, "b": 15.871, "c": 10.21}, "sites": [["Cs", "4c", 0, 0.2556, 0.25], ["Cu", "4c", 0, 0.534, 0.25], ["Zr", "4a", 0, 0, 0], ["Se", "4c", 0, 0.9418, 0.25], ["Se", "8f", 0, 0.3854, 0.5511]], "relaxed_in": "r²SCAN+rVV10", "starting_structure": "a measured one from the Crystallography Open Database"}, "values": {"electronic_permittivity": null, "refractive_index": null, "principal_refractive_indices": null, "birefringence": null, "reflectance_below_the_gap": null, "electronic_polarisability_Å3_per_formula_unit": null, "electronic_permittivity_tensor": null, "born_charges_e": null}, "ground_state": {"method": "r²SCAN+rVV10", "program": "dft", "energy_above_hull_meV_per_atom": 0, "magnetic_order": "none"}, "notes_on_the_results": {"notes": ["The numbers that follow are only as calculated, and are too unsure to count as results. The response to a field didn't converge with the k-points of our usual mesh, and no finer one was run.", "Electronic permittivity ε∞, with the ions held: 8.12 along a, 4.75 along b and 8.41 along c, with a mean of 7.09. Well below the gap and above the vibrations, the mean gives a refractive index of 2.664, and the birefringence is 0.720.", "Born charges in e, as means over directions: Cs +1.50 (principal values +1.09, +1.19 and +2.21), Cu +0.04 (principal values −0.21, +0.15 and +0.17), Zr +5.99 (principal values +2.05, +7.90 and +8.02), Se1 −2.48 (principal values −5.19, −1.26 and −1.01), Se2 −2.52 (principal values −3.94, −2.00 and −1.61).", "Where the gap without exact exchange is narrow or closed, as it is here, HSE06's electronic permittivity can be far off."]}, "run_times": {"this_property": ["HSE06 single point (12 atoms, 48 k-points): 41 s on 16 vCPUs (Intel Xeon).", "HSE06 DFPT permittivity and Born charges with their ground state (12 atoms, 48 k-points): 29 min on 32 vCPUs (Intel Xeon).", "Together these used 16 vCPU-hours."]}}